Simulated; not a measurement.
{"series": "Capture at the levels of Sn_In–v_O in crystalline InGaZnO₄, with Ga and Zn ordered in rows", "what_changes": "the charge", "about": "These values are gathered from the members' own records, and the series may have further members that aren't given here. A pair of members is compared in the methods that have both. The methods disagree on it if two put it in opposite orders, each by more than any stated margin, and it's otherwise too close to tell if one is within that margin. Signs are counted likewise. A percentage is null where the mean size is within the margin. Agreement between methods doesn't show that they're right.", "quantities": [{"quantity": "the level above the valence band, in eV", "methods_and_checks": ["DFT, in supercells of 120 to 224 sites, with the screened hybrid HSE06, r²SCAN with 1/ε∞ of exact exchange (DD-r²SCAN), the middle-range hybrid HISS and plain r²SCAN. Each has its own band edges and its own curves, along the line between the two charges' minima. A small v is a vacancy. HSE06's levels passed their lab check, missing 55 measured ones, mostly in Si, Ge and GaN, by 0.13 eV on average (10% of the gap), while HISS's and r²SCAN's failed it. HSE06's differences within a host missed by 0.14 eV, nearly their own mean size, its only three in oxides were about 0.4 eV too shallow, and no gate oxide or silicon nitride was checked."], "members": [{"member": "(+3/+2)", "note": "It lies on site 1 of In's 2 kinds (6 O at a mean 2.19 Å in the crystal) and site 2 of O's 4 kinds (1 Ga and 3 In at a mean 2.15 Å in the crystal). +2 is never the stable charge. Its own record has further notes.", "HSE06": 2.44, "DD-r²SCAN": 3.04, "HISS": 3.17, "r²SCAN": 1.38}, {"member": "(+2/+1)", "note": "It lies on site 2 of In's 2 kinds (6 O at a mean 2.19 Å in the crystal) and site 4 of O's 4 kinds (3 In and 1 Zn at a mean 2.12 Å in the crystal). +2 is never the stable charge. Its own record has further notes.", "HSE06": 1.95, "DD-r²SCAN": 2.59, "HISS": 2.6}]}, {"quantity": "the mean of the two charges' relaxation energies, in eV", "methods_and_checks": ["DFT, in supercells of 120 to 224 sites, with the screened hybrid HSE06, r²SCAN with 1/ε∞ of exact exchange (DD-r²SCAN), the middle-range hybrid HISS and plain r²SCAN. Each has its own band edges and its own curves, along the line between the two charges' minima. A small v is a vacancy. These missed their lab check: 20 in HSE06, mostly in GaN, were too large by 0.17 eV on average (53% of their mean), as an offset and not a factor, though changes within a host were good to 28%."], "members": [{"member": "(+3/+2)", "note": "It lies on site 1 of In's 2 kinds (6 O at a mean 2.19 Å in the crystal) and site 2 of O's 4 kinds (1 Ga and 3 In at a mean 2.15 Å in the crystal). +2 is never the stable charge. Its own record has further notes. HSE06's, DD-r²SCAN's, HISS's and r²SCAN's rest on an extended curve."}, {"member": "(+2/+1)", "note": "It lies on site 2 of In's 2 kinds (6 O at a mean 2.19 Å in the crystal) and site 4 of O's 4 kinds (3 In and 1 Zn at a mean 2.12 Å in the crystal). +2 is never the stable charge. Its own record has further notes.", "HSE06": 0.97, "DD-r²SCAN": 1.04, "r²SCAN": 0.85}]}, {"quantity": "the classical barrier to capturing an electron, in eV, where the level is in the gap and the curves give one under 2.5", "methods_and_checks": ["DFT, in supercells of 120 to 224 sites, with the screened hybrid HSE06, r²SCAN with 1/ε∞ of exact exchange (DD-r²SCAN), the middle-range hybrid HISS and plain r²SCAN. Each has its own band edges and its own curves, along the line between the two charges' minima. A small v is a vacancy. These missed their lab check: half of 16 in HSE06 were 0.12 to 2.3 eV where the measured activation energy is under 0.09, so a high one doesn't show that the real capture is slow."], "members": [{"member": "(+3/+2)", "note": "It lies on site 1 of In's 2 kinds (6 O at a mean 2.19 Å in the crystal) and site 2 of O's 4 kinds (1 Ga and 3 In at a mean 2.15 Å in the crystal). +2 is never the stable charge. Its own record has further notes. HSE06's, DD-r²SCAN's, HISS's and r²SCAN's rest on an extended curve.", "HSE06": 0.06, "DD-r²SCAN": 0.0, "HISS": 0.02}, {"member": "(+2/+1)", "note": "It lies on site 2 of In's 2 kinds (6 O at a mean 2.19 Å in the crystal) and site 4 of O's 4 kinds (3 In and 1 Zn at a mean 2.12 Å in the crystal). +2 is never the stable charge. Its own record has further notes. HSE06's rests on an extended curve.", "HSE06": 0.01, "HISS": 0.05, "r²SCAN": 0.0}]}, {"quantity": "the classical barrier to capturing a hole, in eV, where the level is in the gap and the curves give one under 2.5", "methods_and_checks": ["DFT, in supercells of 120 to 224 sites, with the screened hybrid HSE06, r²SCAN with 1/ε∞ of exact exchange (DD-r²SCAN), the middle-range hybrid HISS and plain r²SCAN. Each has its own band edges and its own curves, along the line between the two charges' minima. A small v is a vacancy. These missed their lab check: half of 16 in HSE06 were 0.12 to 2.3 eV where the measured activation energy is under 0.09, so a high one doesn't show that the real capture is slow."], "members": [{"member": "(+3/+2)", "note": "It lies on site 1 of In's 2 kinds (6 O at a mean 2.19 Å in the crystal) and site 2 of O's 4 kinds (1 Ga and 3 In at a mean 2.15 Å in the crystal). +2 is never the stable charge. Its own record has further notes."}, {"member": "(+2/+1)", "note": "It lies on site 2 of In's 2 kinds (6 O at a mean 2.19 Å in the crystal) and site 4 of O's 4 kinds (3 In and 1 Zn at a mean 2.12 Å in the crystal). +2 is never the stable charge. Its own record has further notes. r²SCAN's rests on an extended curve.", "r²SCAN": 0.0}]}]}